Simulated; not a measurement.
{"formula": "Cu2CdGeTeS3", "space_group": "Cm", "property": "Seebeck coefficient against doping and temperature", "of": {"carriers": "electrons"}, "method": {"name": "Boltzmann equation at a constant relaxation time, on HSE06's bands with spin–orbit coupling, as our own script fitted them to its levels and r²SCAN's", "program": "The DFT code and BoltzTraP2 26.3.1", "known_error": "In our tests on 16 doped crystals with gaps under 1 eV in r²SCAN, it missed 66 measured coefficients by 20 μV/K in the median, and nine in ten by under 70."}, "notes": ["BoltzTraP2 interpolated the bands from 532 k-points that symmetry leaves distinct, and misses further points near the edges by about 1 meV.", "Each mass is that of one parabolic band with as many electrons and the same conductivity or Seebeck coefficient.", "The values without an axis are for grains of all orientations side by side. In so low a symmetry the axes are the conductivity's principal ones, which are found anew at each doping and temperature.", "While one sign of carrier conducts, the coefficient depends on how the relaxation time changes with energy, and not on its length. The second set of values has scattering in proportion to the density of states, which in doped crystals missed measurements by more, nearly always falling short, and sometimes had the wrong sign.", "Doping only moves the Fermi level in the static crystal's bands, which is crude at 10²¹ per cm³. Phonon drag and polarons are left out, and whether the crystal can be so doped or so heated isn't calculated.", "The remaining notes are on the crystal's structure and ground state.", "r²SCAN puts Cu's and Ag's filled d levels too high, so such a compound's gap is typically 0.6 to 1.1 eV too narrow, and can close."], "caution": "Some of these results are doubtful; see the notes after them.", "structure": {"cell": {"a": 8.033, "b": 7.992, "c": 6.672, "beta": 125.58}, "sites": [["Cu", "4b", 0, 0.2234, 0], ["Cd", "2a", 0.4881, 0, 0.4547], ["Ge", "2a", 0.9656, 0, 0.4669], ["Te", "2a", 0.3575, 0, 0.7596], ["S", "2a", 0.8784, 0, 0.7346], ["S", "4b", 0.3474, 0.2754, 0.2073]], "relaxed_in": "r²SCAN", "starting_structure": "a calculated one from the Open Quantum Materials Database"}, "values": {"net_doping_per_cm3": [1e+18, 1e+19, 1e+20, 1e+21], "seebeck_coefficient_microvolt_per_K": {"300 K": [-260, -99, -45, null], "600 K": [-358, -179, -87, null], "900 K": [-435, -250, -128, null]}, "seebeck_coefficient_with_scattering_by_density_of_states_microvolt_per_K": {"300 K": [-209, -58, 8, null], "600 K": [-292, -111, 4, null], "900 K": [-346, -157, -15, null]}, "seebeck_coefficient_by_axis_microvolt_per_K": {"best conducting": {"300 K": [-258, -98, -51, null], "600 K": [-356, -177, -95, null], "900 K": [-430, -244, -139, null]}, "second": {"300 K": [-262, -101, -43, null], "600 K": [-363, -184, -82, null], "900 K": [-444, -260, -119, null]}, "third": {"300 K": [-260, -98, -42, null], "600 K": [-356, -176, -81, null], "900 K": [-430, -244, -122, null]}}, "conductivity_over_relaxation_time_1e18_per_ohm_m_s": {"300 K": [0.16, 1.5, 10, null], "600 K": [0.15, 1.4, 9.8, null], "900 K": [0.13, 1.2, 9.1, null]}, "conductivity_over_relaxation_time_by_axis_1e18_per_ohm_m_s": {"best conducting": {"300 K": [0.18, 1.7, 11, null], "600 K": [0.16, 1.5, 11, null], "900 K": [0.14, 1.3, 10, null]}, "second": {"300 K": [0.16, 1.5, 11, null], "600 K": [0.15, 1.4, 10, null], "900 K": [0.13, 1.3, 9.3, null]}, "third": {"300 K": [0.15, 1.3, 8.5, null], "600 K": [0.13, 1.2, 8.1, null], "900 K": [0.11, 1.0, 7.4, null]}}, "undoped_seebeck_coefficient_microvolt_per_K": {"600 K": -603, "900 K": -395}, "undoped_seebeck_coefficient_with_scattering_by_density_of_states_microvolt_per_K": {"600 K": -970, "900 K": -639}, "undoped_seebeck_coefficient_by_axis_microvolt_per_K": {"best conducting": {"600 K": -286, "900 K": -185}, "second": {"600 K": -737, "900 K": -496}, "third": {"600 K": -932, "900 K": -607}}, "undoped_conductivity_over_relaxation_time_1e18_per_ohm_m_s": {"600 K": 4.9e-05, "900 K": 0.0044}, "undoped_conductivity_over_relaxation_time_by_axis_1e18_per_ohm_m_s": {"best conducting": {"600 K": 6e-05, "900 K": 0.0055}, "second": {"600 K": 5.1e-05, "900 K": 0.0044}, "third": {"600 K": 3.7e-05, "900 K": 0.0033}}, "undoped_carriers_of_each_sign_per_cm3": {"600 K": 270000000000000.0, "900 K": 2.8e+16}, "fermi_level_above_the_conduction_band_bottom_eV": {"300 K": [-0.01, 0.09, 0.33, null], "600 K": [-0.08, 0.06, 0.31, null], "900 K": [-0.19, 0.01, 0.27, null]}, "conductivity_mass_in_electron_masses": {"300 K": [0.17, 0.19, 0.28, null], "600 K": [0.19, 0.2, 0.29, null], "900 K": [0.22, 0.23, 0.31, null]}, "seebeck_mass_in_electron_masses": {"300 K": [0.16, 0.16, 0.33, null], "600 K": [0.17, 0.18, 0.33, null], "900 K": [0.21, 0.23, 0.35, null]}, "highest_power_factor_over_relaxation_time_1e10_W_per_m_K2_s": {"300 K": 2.2, "600 K": 8.9, "900 K": 18}, "doping_at_that_power_factor_per_cm3": {"300 K": 1e+20, "600 K": 4e+20, "900 K": 4e+20}, "seebeck_coefficient_at_that_power_factor_microvolt_per_K": {"300 K": -40, "600 K": -60, "900 K": -84}, "with_a_coefficient_of_at_least_100_microvolt_per_K": {"highest_power_factor_over_relaxation_time_1e10_W_per_m_K2_s": {"300 K": 1.5, "600 K": 6.1, "900 K": 17}, "doping_at_that_power_factor_per_cm3": {"300 K": 5e+18, "600 K": 5e+19, "900 K": 2e+20}, "seebeck_coefficient_at_that_power_factor_microvolt_per_K": {"300 K": -134, "600 K": -100, "900 K": -100}}, "gap_of_these_bands_eV": 1.17}, "ground_state": {"method": "r²SCAN", "program": "dft", "energy_above_hull_meV_per_atom": 41, "magnetic_order": "none"}, "notes_on_the_results": {"notes": ["The bands are r²SCAN's, corrected by a fit to HSE06's own levels at 40 k-points. Near the edges the fit misses a point that is left out of it by about 5 meV, on average.", "The bands have a gap of 1.17 eV, against a gap of 0.49 eV in r²SCAN with spin–orbit coupling.", "Within 0.3 eV of their bottom, the conduction bands have minima at Γ (one valley) and at the zone-boundary point k = (0, 1, 0) (one valley, 0.27 eV higher). Here k is in the reciprocal axes of the conventional cell. Valleys with a barrier of under 15 meV between them count as one.", "The undoped values hang on the gap, and the coefficient above all on the assumption that electrons and holes have the same relaxation time. At 600 and 900 K they hold only for a perfect crystal, since a real one's defects can outnumber so few carriers. At 600 K the coefficient can be tens of μV/K off, since the sums count no state over 18 kT from the Fermi level. At 300 K the gap is too wide for the sums to give them.", "A null Seebeck coefficient at one doping is where the Fermi level would lie over 0.5 eV beyond the gap, which wasn't calculated.", "The highest power factor is sought among the dopings of 10¹⁷ to 10²¹ per cm³ that give the coefficient the carriers' own sign, and leave the Fermi level within 0.5 eV of the gap. At 600 and 900 K it is still rising at one of those limits. At 300, 600 and 900 K its coefficient is under 100 μV/K in size, so the carriers' own conduction of heat would leave a poor thermoelectric."]}, "run_times": {"this_property": ["r²SCAN+SOC single point with band energies, 9 runs (8 atoms, 5×5×5 k-mesh): from 17 s (bands at 4 k-points) to 51 s (bands at 116 k-points) on 16 vCPUs (AMD EPYC), summing to 5.4 min.", "Gaussian-process model of a hybrid's correction to the bands, 3 runs: 4 s each on 4 vCPUs (AMD EPYC), summing to 12 s.", "HSE06+SOC single point with band energies, 2 runs (8 atoms, 3×3×3 k-mesh, light settings): 2.2 min (bands at 12 k-points) and 3.4 min (bands at 18 k-points) on 16 vCPUs (AMD EPYC).", "BoltzTraP2, band interpolation and Boltzmann transport (8 atoms, 10 bands, 532 irreducible k-points): 44 s on 4 vCPUs (AMD EPYC).", "BoltzTraP2, band interpolation and search for valleys (8 atoms, 10 bands, 532 irreducible k-points): 37 s on 4 vCPUs (AMD EPYC).", "Together these used 3.0 vCPU-hours."]}}